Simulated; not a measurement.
{"formula": "Bi2O3", "space_group": "P2_1/c", "property": "sound speeds, the Debye temperature, and rough estimates of the thermal conductivity", "method": {"name": "Christoffel's equation for sound, starting from the crystal as relaxed in r²SCAN+D4", "program": "dft", "run_in": "r²SCAN+D4", "by_quantity": ["Debye temperature, longitudinal speed of sound, transverse speed of sound: r²SCAN+D4, from the elastic constants"], "in_general": "The elastic constants, from strained cells in the ground state's own method, give the speeds and the Debye temperature. Cahill's model gives the conductivity of a glass, and Slack's formula a rough one for the crystal, with no scattering calculated and the anharmonicity guessed from Poisson's ratio. In our test on 51 measured crystals, with r²SCAN's elastic constants, Slack's was typically off by a factor of 2.6, either way. The ground state's own program gives the stresses. Our own scripts fit the elastic constants to them, and apply the published formulas."}, "structure": {"cell": {"a": 5.861, "b": 8.125, "c": 7.471, "beta": 112.83}, "sites": [["Bi", "4e", 0.0231, 0.1845, 0.3635], ["Bi", "4e", 0.4591, 0.5436, 0.7231], ["O", "4e", 0.231, 0.5302, 0.9899], ["O", "4e", 0.2651, 0.5483, 0.3739], ["O", "4e", 0.2769, 0.1983, 0.2082]], "relaxed_in": "r²SCAN+D4", "starting_structure": "a measured one from the Crystallography Open Database"}, "values": {"longitudinal_sound_speed_of_a_polycrystal_in_km/s": 3.34, "shear_sound_speed_of_a_polycrystal_in_km/s": 1.85, "Debye_mean_of_the_sound_speeds_in_km/s": 2.02, "highest_sound_speed_in_any_direction_in_km/s": 4.06, "lowest_sound_speed_in_any_direction_in_km/s": 1.37, "acoustic_impedance_of_a_polycrystal_in_MRayl": 31.5, "Debye_temperature_from_the_elastic_constants_in_K": 237, "least_lattice_thermal_conductivity_at_300_K_by_Cahill's_model_in_W/(m_K)": 0.58, "lattice_thermal_conductivity_at_300_K_by_Slack's_formula_in_W/(m_K)": 1.7}, "notes_on_the_results": {"notes": ["Sound, from the elastic constants by the DFT code's r²SCAN+D4: in a polycrystal 3.34 km/s lengthwise and 1.85 in shear, from a bulk modulus of 62.2 GPa, a shear modulus of 32.4 GPa and a density of 9.44 g/cm³. Its acoustic impedance is 31.5 MRayl.", "The three waves' speeds in km/s are 3.54, 2.26 and 1.93 along a; 2.77, 2.32 and 1.58 along b; 3.62, 1.93 and 1.58 along c. Over all directions they range from 1.37 to 4.06.", "Debye temperature: 237 K, from a mean speed of 2.02 km/s, which is over the single crystal's directions and weights the slowest waves most.", "Cahill's model gives 0.58 W/(m K) at 300 K for the conductivity that its lattice would have as a glass, which is roughly the least that it could have.", "Slack's formula gives 1.7 W/(m K) at 300 K, for 20 atoms in the primitive cell and a Grüneisen parameter of 1.65, which is only guessed from Poisson's ratio, 0.28. No scattering of phonons was calculated.", "A scan of these strained cells with the program dftd4 found no sharp step in D4."]}, "run_times": {"this_calculation": ["r²SCAN+D4 relaxation in a fixed cell for the elastic constants, 9 runs (20 atoms, 60 k-points): from 24 s (6 steps) to 57 s (7 steps) on 16 vCPUs, summing to 6.3 min.", "dftd4, D4 dispersion coefficients under strain (20 atoms): 1 s on 4 vCPUs (AMD EPYC).", "Together these used 1.7 vCPU-hours."]}}